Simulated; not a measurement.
{"formula": "YBiTe3", "space_group": "R3m", "property": "second-order optical susceptibility", "method": {"name": "r²SCAN perturbation theory to third order, for the electrons at low frequency with the ions held, on the structure from r²SCAN+rVV10", "program": "The DFT code, with our own scripts for the figures over directions", "known_error": "In our tests on CdTe, ZnGeP₂, GaAs and ZnO, whose gaps in r²SCAN are under 1.5 eV, the largest entries were 1.2, 1.2, 1.35 and 3.2 times those measured with infrared light (ZnO's by Zu et al., arXiv:2304.14532), and a smaller entry was far rougher."}, "notes": ["The response has local fields but no excitons, and keeps r²SCAN's own gap, which is about 1.8 eV on its k-mesh, though a mesh can miss the band edges.", "d is half of χ⁽²⁾, in Voigt's notation with x along a and z along c. Symmetry, and Kleinman's at low frequency, gives the entries that aren't listed, and all change sign in the inverted crystal.", "A powder's d is Kurtz and Perry's root mean square over orientations, which ignores phase matching. The largest d is a size, without its sign.", "If spin–orbit coupling, which this response leaves out, makes the real gap narrower than r²SCAN's is without it, the electrons' response is probably larger, and if it closes or inverts the gap these values don't hold.", "Where a cation has a lone pair, as Pb, Bi and Sn can, r²SCAN can greatly overstate the polar distortion, as it did in PbTiO₃ and Sn₂P₂S₆.", "The tests that give the known error had no compound of Bi.", "The remaining notes are on the crystal's structure and ground state.", "The ground state's two gaps alone don't show whether spin–orbit coupling has inverted the bands.", "Without spin–orbit coupling, the gap in r²SCAN+rVV10 of a compound of Pb, Bi or Po can be far wider than the real one, as it is in PbTe and Bi₂Te₃.", "With spin–orbit coupling a gap in r²SCAN+rVV10 is usually too narrow, unless the bands are inverted, so it needn't be nearer the real one than the gap without."], "structure": {"cell": {"a": 4.367, "c": 31.336}, "sites": [["Y", "3a", 0, 0, 0], ["Bi", "3a", 0, 0, 0.2024], ["Te", "3a", 0, 0, 0.385], ["Te", "3a", 0, 0, 0.6053], ["Te", "3a", 0, 0, 0.8155]], "relaxed_in": "r²SCAN+rVV10", "starting_structure": "a calculated one from the Materials Project"}, "values": {"powder_d_pm_per_V": 184, "largest_d_with_pump_and_harmonic_polarised_alike_pm_per_V": 256, "light_polarised_for_that_d": "at θ = 73° from z and φ = −30° from x", "d_pm_per_V": {"d33": -229, "d22": 204, "d31": 104}, "refractive_indices_for_light_polarised": {"across c": 3.799, "along c": 3.28}, "miller_ratio_pm_per_V": 0.101}, "ground_state": {"method": "r²SCAN+rVV10", "program": "dft", "energy_above_hull_meV_per_atom": 26, "magnetic_order": "none"}, "notes_on_the_results": {"notes": ["Miller's ratio is the powder's d over the cube of the mean linear susceptibility. The run bounds its own numerical error at 1.35 pm/V in an entry of d."]}, "run_times": {"this_property": ["r²SCAN DFPT Raman tensors and χ⁽²⁾ with their ground state (5 atoms, 64 k-points, 512-point k-mesh for the density and further k-points of its own for the field's response): 2.5 min on 16 vCPUs (AMD EPYC)."]}}